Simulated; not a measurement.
{"formula": "SrHfZn4", "space_group": "P6/mmm", "property": "electric field gradients and quadrupole couplings", "method": {"name": "r²SCAN", "program": "dft", "known_error": "In our tests on 74 crystals, 83 quadrupole couplings of various elements lay typically 10% from the measured ones, and within 25% four times in five, though small ones can be far off."}, "notes": ["The gradients are for atoms at rest. Vzz is the tensor's principal value of largest size. A coupling is the size of eQVzz/h, for the isotope's tabulated quadrupole moment Q (Stone, IAEA, INDC(NDS)-0833, 2021).", "Spin–orbit coupling is left out, which can move the gradients at and beside Hf. In our tests it moved some heavy elements' by next to nothing, and Bi's in Bi₂Se₃ by over half."], "caution": "Some of these results are doubtful; see the notes after them.", "values": {"sites": {"Sr": {"Vzz_1e21_V_per_m2": -7.87, "asymmetry": 0.0, "isotope": "87Sr", "quadrupole_coupling_size_MHz": 58.1, "highest_NQR_line_MHz": 9.68}, "Hf": {"Vzz_1e21_V_per_m2": 1.86, "asymmetry": 0.0, "isotope": "177Hf", "quadrupole_coupling_size_MHz": 151, "highest_NQR_line_MHz": 32.4}, "Zn": {"Vzz_1e21_V_per_m2": 6.1, "asymmetry": 0.0, "Vzz_axis": "along c (towards a neighbouring Zn)", "isotope": "67Zn", "quadrupole_coupling_size_MHz": 18.0, "highest_NQR_line_MHz": 5.4}}}, "structure": {"cell": {"a": 4.357, "c": 7.459}, "sites": [["Sr", "1a", 0, 0, 0], ["Hf", "1b", 0, 0, 0.5], ["Zn", "4h", "1/3", "2/3", 0.3146]], "relaxed_in": "r²SCAN", "starting_structure": "a guess, made by putting other elements into another crystal's structure, and relaxing or resizing it with learned potentials"}, "ground_state": {"method": "r²SCAN", "program": "dft", "energy_above_hull_meV_per_atom": 0, "magnetic_order": "none"}, "notes_on_the_results": {"notes": ["At Sr and Hf, a coarser mesh of k-points may change the gradient by up to a quarter, or by 0.04 × 10²¹ V/m² where it is small."]}, "run_times": {"this_property": ["r²SCAN single point with electric field gradients (6 atoms, 3,971 k-points): 11 s on 16 vCPUs (AMD EPYC).", "r²SCAN single point with electric field gradients (6 atoms, 2,025 k-points): 23 s on 4 vCPUs (AMD EPYC).", "Together these used 4.5 vCPU-minutes."]}}